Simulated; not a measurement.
{"formula": "CaCuAu4Zn2", "space_group": "R-3m", "property": "optical response and colour of a metal", "method": {"name": "r²SCAN", "program": "dft", "known_error": "In our tests on 21 metals, its reflectance near 633 nm missed the measured one by 4 percentage points in the median, but by 19 to 28 in copper, TiN and AuAl₂, and in an earlier test by 38 in VN."}, "notes": ["The spectrum is that of independent particles, without local fields or spin–orbit coupling. The free electrons' damping isn't calculated, but taken as 0.1 eV. The transitions between bands are smeared by 0.1 eV, and their lifetimes, which would smooth peaks and dips, are left out.", "A reflectance is a flat surface's at normal incidence, and the colour is that of its mirror reflection in daylight. They and ε are means over polarisations. The film is free-standing and has that mean ε, and the sunlight is AM1.5G. The sphere is far smaller than the wavelength, and a value for a range is a mean over photon energy.", "r²SCAN puts the filled d bands of Au too high, so any transitions from them begin too low, in a true metal by some tenths of an eV.", "The lowest plasmon is taken as the first energy at which ε₁ rises through zero with an ε₂ under 2, or under 5 if that zero is sharp. The strongest peak of energy loss can lie far higher. Over 8 eV ε₁ often grazes zero, so the plasmon can be many eV wide, and another zero could have counted. Its energy hasn't been tested against measurement."], "values": {"unscreened_plasma_energy_of_free_electrons_eV": 6.18, "least_unscreened_plasma_energy_over_polarisations_eV": 4.1, "polarisation_of_plasmon_and_onset": "across c", "lowest_plasmon_eV": 11.04, "interband_onset_eV": null, "reflectance_percent": {"450 nm": 64, "550 nm": 74, "633 nm": 78, "650 nm": 79}, "permittivity_at_633_nm": {"ε1": -15, "ε2": 13}, "interband_ε2": {"0.5 eV": 45, "0.75 eV": 69, "1 eV": 44, "1.25 eV": 28, "1.5 eV": 22, "2 eV": 12, "3 eV": 5.5, "5 eV": 4.0}, "plasmonic_quality_−ε1/ε2_at_633_nm": 1.2, "colour_CIELAB": {"L*": 89, "a*": 1, "b*": 8, "C*": 8}, "sunlight_absorbed_by_an_opaque_piece_percent": 25, "daylight_through_a_10_nm_film_percent": 32, "width_of_hyperbolic_range_eV": 0.0, "absorption_of_a_small_sphere_in_water_um2_per_um3": {"400 to 700 nm": 24, "700 to 1350 nm": 2.7}, "mean_interband_ε2_from_800_to_2500_nm": 42}, "structure": {"cell": {"a": 4.388, "c": 26.05}, "sites": [["Ca", "3a", 0, 0, 0], ["Cu", "3b", 0, 0, 0.5], ["Au", "6c", 0, 0, 0.1321], ["Au", "6c", 0, 0, 0.4008], ["Zn", "6c", 0, 0, 0.2393]], "relaxed_in": "r²SCAN", "starting_structure": "a calculated one from the Alexandria database"}, "ground_state": {"method": "r²SCAN", "program": "dft", "energy_above_hull_meV_per_atom": 88, "magnetic_order": "none"}, "notes_on_the_results": {"notes": ["The free electrons' plasma energy is 6.18 eV (7.0 across c and 4.1 along c). The plasmon is given for light polarised across c, where the crystal conducts best. That polarisation's ε₁ first rises through zero at 5.65 eV, but with an ε₂ of 4.5 that is too damped to count as a plasmon. With such a loss a zero counts only if its width is under a fifth of its energy, and this one's width is more than that energy. The lowest zero that is sharp, or has little loss, is the plasmon at 11.04 eV.", "Up to 8 eV, the mean ε₂ of the transitions between bands has local peaks of 69 at 0.8 eV and 6.8 at 3.5 eV. For light polarised across c, the ε₂ of the transitions between bands is already over 1 at 0.3 eV, the lowest energy that is looked at, so no onset is given. A clear window, in which it stays under 1 just above the plasmon, is looked for only where the plasmon lies under 5 eV.", "At 633 nm, by axis, ε is −17 + 7.6i across c and −11 + 24i along c. Depending on the polarisation, it reflects 83% across c and 67% along c, a contrast of 17 points by the unrounded values.", "The absorption of a small sphere of it in water has no strong, clear peak between 0.5 and 5 eV, but rises to 91 μm² per μm³ by 5 eV. The sphere's plasmon needs ε₁ near −3.5 and a small ε₂.", "From 7.00 eV to 7.68 eV, ε₁ is negative for one polarisation and positive for another, and that is the widest of several such stretches. But to count as hyperbolic it has to be larger in size than ε₂ in both, and no such range is 0.05 eV wide. Within that stretch it comes nearest at 7.36 eV, where ε is −0.58 + 2.3i across c and 0.27 + 2.9i along c."]}, "run_times": {"this_property": ["r²SCAN single point with independent-particle optics (8 atoms, 400 k-points, 114 bands, k·p interpolation between the k-points): 1.8 min on 4 vCPUs (Intel Xeon)."]}}